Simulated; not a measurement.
{"material": "amorphous Sn₅₀In₂₅Zn₂₅ oxide", "nominal_atomic_percent": {"In": 9.52, "O": 61.9, "Sn": 19.05, "Zn": 9.52}, "how_its_cells_were_made": "The learned potential PET-MAD-S 1.6 cooled 6 melts of about 100 atoms (starting temperature 3600 to 4000 K) at 80 to 88 K/ps, with its pressure corrected to DFT's, to 45% of their starting temperature, and then to 300 K in a few ps. VASP, in r²SCAN+rVV10 without spin, then relaxed each glass's atoms and volume at 0 K. Springs kept the hot anions from pairing. So fast a quench leaves more disorder than a real glass has, and the composition may really crystallise or unmix.", "cell": "Number 6 of 6. One cell's values scatter about the glass's.", "atoms_in_the_cell": {"In": 10, "O": 62, "Sn": 19, "Zn": 9}, "structure": {"method": "A learned potential's quench, last relaxed in r²SCAN+rVV10 by our DFT code.", "cubic_cell_side_angstrom": 11.014, "positions_angstrom": {"In": [[5.01, 9.36, 9.65], [8.35, 10.8, 9.33], [4.97, 6.91, 4.36], [4.13, 9.85, 2.79], [2.45, 1.32, 7.65], [8.63, 6.92, 3.77], [0.72, 10.51, 1.92], [10.0, 8.69, 7.31], [7.07, 7.23, 6.81], [1.6, 4.6, 7.68]], "O": [[6.57, 10.76, 6.32], [8.12, 8.44, 8.14], [0.82, 3.27, 3.72], [5.14, 5.4, 2.73], [3.0, 10.31, 9.08], [8.22, 1.5, 7.89], [5.23, 8.4, 7.49], [0.2, 7.84, 8.93], [3.65, 3.24, 3.86], [2.02, 1.93, 9.68], [4.63, 7.88, 2.39], [7.66, 6.58, 1.84], [7.95, 8.95, 3.07], [10.26, 5.89, 1.08], [9.48, 10.82, 5.4], [2.35, 6.58, 7.27], [2.79, 3.18, 6.8], [8.63, 8.27, 5.58], [10.91, 2.96, 0.8], [4.52, 1.82, 10.87], [4.3, 10.25, 0.56], [0.71, 4.72, 9.63], [7.56, 0.39, 0.66], [5.9, 3.16, 8.78], [8.66, 5.89, 9.76], [3.31, 4.26, 0.76], [3.59, 7.71, 9.55], [2.18, 1.1, 1.72], [5.04, 0.7, 2.77], [1.45, 5.35, 2.1], [7.6, 0.67, 3.78], [5.57, 9.15, 4.57], [9.57, 5.06, 3.76], [3.06, 8.94, 5.74], [6.93, 6.45, 4.9], [2.9, 6.3, 4.17], [5.89, 5.15, 10.94], [4.34, 0.62, 7.25], [0.55, 0.55, 3.85], [3.12, 0.39, 4.65], [8.06, 3.5, 11.0], [3.46, 4.91, 9.13], [8.81, 9.18, 10.59], [1.62, 7.3, 0.26], [2.02, 9.31, 3.11], [6.2, 8.11, 10.86], [0.13, 7.17, 3.89], [4.68, 5.7, 6.17], [0.55, 8.63, 5.99], [5.88, 2.51, 5.85], [1.33, 10.22, 10.99], [9.83, 1.26, 10.21], [1.0, 0.44, 6.52], [10.1, 10.55, 8.19], [6.27, 10.98, 9.12], [0.08, 2.67, 7.89], [9.71, 2.45, 5.5], [9.76, 0.32, 1.97], [0.29, 5.44, 6.25], [10.47, 8.83, 1.76], [9.13, 2.79, 2.65], [6.25, 6.13, 8.38]], "Sn": [[0.6, 7.24, 1.99], [1.81, 8.7, 9.74], [3.26, 4.82, 2.74], [0.17, 2.72, 9.87], [5.76, 6.71, 1.23], [6.23, 1.47, 7.59], [2.91, 0.55, 10.87], [7.66, 9.94, 4.84], [2.24, 1.85, 3.6], [10.04, 1.13, 6.99], [9.54, 1.25, 3.9], [4.27, 6.5, 7.99], [4.63, 3.72, 10.31], [4.7, 9.92, 6.26], [1.55, 10.13, 5.07], [1.46, 6.91, 5.45], [10.71, 4.24, 2.33], [8.63, 9.7, 1.41], [8.91, 1.95, 0.83]], "Zn": [[7.21, 4.61, 9.3], [5.86, 1.54, 4.24], [10.42, 4.16, 5.24], [4.44, 3.79, 5.93], [7.76, 7.6, 9.84], [2.24, 5.51, 10.74], [8.36, 5.25, 0.67], [5.71, 0.71, 0.97], [10.52, 6.31, 9.97]]}}, "density": {"method": "The volume that VASP's r²SCAN+rVV10 gave after the learned potential's quench.", "known_error": "It was 4% from the measured density (root mean square) in 45 oxide glasses and dense films.", "g_per_cm3": 6.19}, "thermal_conductivity": {"method": "Calculated by the harmonic theory of Allen and Feldman, in r²SCAN+rVV10 without spin, by our plane-wave PAW DFT code. That relaxed the cell's atoms again at its volume, to 0.003 eV/Å, and found its force constants by perturbation theory, at 500 eV and Γ. They were interpolated to 4×4×4 wavevectors, with the long-ranged forces of the Born charges. A mode's diffusivity sums its couplings to the others by the heat flux, and we gave that sum's delta function a Gaussian's standard deviation of 1 meV, which is four spacings of the lower half of the modes. The modes have Bose–Einstein statistics, and the structure is frozen at every temperature. Anharmonicity, the long free paths of sound waves, any electrons' heat and a film's interfaces are left out.", "known_error": "It usually reads low, and it failed its check on films. For about 55 bulk oxide glasses at room temperature, it gave a median 0.8 of the measured value, and 0.65 to 1.1 for eight in ten. About a quarter of those were measured as diffusivities, which we multiplied by our own heat capacities. For 19 oxide and nitride films the median was 0.8 too, but that range was 0.5 to 1.6, and it predicted the changes between one laboratory's films no better than assuming none. In–Zn and In–Ga–Zn oxides read 0.45 to 0.75, and no oxide of Hf or Zr could be checked. Other temperatures are nearly unchecked, and the cold values can be much lower still, as Si₃N₄'s was at 100 K.", "cautions": ["Some of these results are doubtful; see the notes after them."], "at_300_k_w_per_m_k": 0.741, "along_x_y_and_z_at_300_k_w_per_m_k": [0.734, 0.731, 0.759], "by_temperature_w_per_m_k": {"100 K": 0.426, "150 K": 0.551, "200 K": 0.638, "250 K": 0.699, "300 K": 0.741, "400 K": 0.794, "500 K": 0.822, "600 K": 0.839}, "notes_on_the_results": {"cautions": ["In this cell, some interpolated modes away from Γ are imaginary, and are left out."]}}, "dielectric_response": {"method": "Perturbation theory in r²SCAN+rVV10 by our DFT code, on a shifted 2×2×2 mesh, with the ions' part from the harmonic modes at Γ. One soft mode can dominate that part in a cell.", "known_error": "These weren't themselves checked against measurements. In 356 oxide cells both constants were a median 2% above those of a method in VASP, whose static constant erred by about 25% against measured oxides. That one was 1.6 to 1.8 times too high for five of nine films with much La or Zr, and only 0.4 to 0.6 of the four highest measured constants, those of Nb₂O₅, SrTa₂O₆, LaLuO₃ and a bismuth borate.", "electronic_dielectric_constant": 4.22, "static_dielectric_constant": 15.9, "mean_born_charges_e": {"In": 3.27, "O": -2.05, "Sn": 3.95, "Zn": 2.16}}, "run_times": ["r²SCAN+rVV10 relaxation, perturbation theory with a field and Allen–Feldman sums in our DFT code (100 atoms): 711 s on 16 vCPUs (AMD EPYC)."]}